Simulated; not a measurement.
{"formula": "Na2O2", "space_group": "P-62m", "property": "spin–orbit splittings at the band edges", "method": {"name": "r²SCAN with spin–orbit coupling", "program": "dft", "known_error": "In our tests on 11 semiconductors with no atom heavier than tellurium, r²SCAN's split-off energies were typically 5% under the measured ones (in Carrier and Wei, arXiv:cond-mat/0403409), while its gaps are usually too narrow, and its spin splittings have had only one test against measurement (Sakano et al., arXiv:1205.3005)."}, "notes": ["The bands, and so the gap, were made self-consistent with spin–orbit coupling, with no atom moved.", "The remaining notes are on the crystal's structure and ground state.", "The gap in r²SCAN is typically 20 to 30% too narrow, by our tests."], "values": {"r²SCAN_gap_without_the_coupling_eV": 2.5, "r²SCAN_gap_with_the_coupling_eV": 2.48, "valence_top_at": "Γ", "conduction_bottom_at": "A", "valence_spin_splitting_meV": 0, "valence_spin_splitting_coefficient_α_eV_Å": "under 0.05", "conduction_spin_splitting_meV": 0, "conduction_spin_splitting_coefficient_α_eV_Å": "under 0.05"}, "structure": {"cell": {"a": 6.156, "c": 4.435}, "sites": [["Na", "3f", 0.2999, 0, 0], ["Na", "3g", 0.6343, 0, 0.5], ["O", "2e", 0, 0, 0.3289], ["O", "4h", "1/3", "2/3", 0.1732]], "relaxed_in": "r²SCAN", "starting_structure": "a measured one from the Crystallography Open Database"}, "ground_state": {"method": "r²SCAN", "program": "dft", "energy_above_hull_meV_per_atom": 0, "magnetic_order": "none"}, "notes_on_the_results": {"notes": ["Without the coupling, neither edge is a threefold level that lies clear of the other bands, so no split-off energy is given.", "Spins at the valence edge: the band's two branches lie within 1 meV of each other. Near Γ they have no splitting that is linear in k, or one with a coefficient under 0.05 eV Å.", "Spins at the conduction edge: the band's two branches lie within 1 meV of each other. Near A they have no splitting that is linear in k, or one with a coefficient under 0.05 eV Å."]}, "run_times": {"this_property": ["r²SCAN+SOC single point with band energies (12 atoms, 80 k-points, with a search for the band edges over many further k-points): 13 s on 16 vCPUs (AMD EPYC)."]}}